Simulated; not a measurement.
{"formula": "CaPdF6", "space_group": "R-3", "property": "effective masses", "method": {"name": "r²SCAN without spin–orbit coupling or phonons, as the bare bands' conductivity masses, averaged over each edge's carriers at 300 K", "program": "The DFT code and BoltzTraP2 26.3.1"}, "notes": ["A carrier's mass is the harmonic mean over directions.", "The distance to the next band is the least at one k-point, among the states within 0.1 eV of the edge.", "Coordinates of k are in the reciprocal axes of the conventional cell.", "The remaining notes are on the crystal's structure and ground state.", "In our tests on compounds of Rh, Ir, Pd, Pt or Au with oxygen or a halogen, the gap in r²SCAN was typically 30 to 50% narrower than HSE06's, which may itself be too wide."], "caution": "Some of these results are doubtful; see the notes after them.", "values": {"electron_mass_mₑ": 7.2, "electron_masses_by_direction_mₑ": {"in the ab plane": 7.2, "along c": 7.2}, "electron_density_of_states_mass_mₑ": 16, "effective_density_of_conduction_states_at_300_K_per_cm3": 1.5e+21, "conduction_bottom_at": "zone-boundary point k = (0, 0.5, 1)", "distance_to_the_next_conduction_band_eV": 0.0, "hole_mass_mₑ": 7.0, "hole_masses_by_direction_mₑ": {"in the ab plane": 7.5, "along c": 6.2}, "hole_density_of_states_mass_mₑ": 22, "effective_density_of_valence_states_at_300_K_per_cm3": 2.6e+21, "valence_top_at": "zone-boundary point k = (0.5, 0, 0.5)", "distance_to_the_next_valence_band_eV": 0.0}, "structure": {"cell": {"a": 5.187, "c": 14.651}, "sites": [["Ca", "3a", 0, 0, 0], ["Pd", "3b", 0, 0, 0.5], ["F", "18f", 0.0375, 0.3656, 0.2433]], "relaxed_in": "r²SCAN", "starting_structure": "a measured one from the Crystallography Open Database"}, "ground_state": {"method": "r²SCAN", "program": "dft", "energy_above_hull_meV_per_atom": 0, "magnetic_order": "none"}, "notes_on_the_results": {"notes": ["The valence band comes within 0.02 eV of its top at the zone-boundary point k = (0, 0.5, 1) too."], "on_the_method": {"known_error": "We have no test on bands as narrow as its electrons' and holes', whose masses depend strongly on the functional, and whose real carriers often hop as small polarons."}}, "run_times": {"this_property": ["r²SCAN single point with band energies, 2 runs (8 atoms, 98 k-points): 5 s (bands at 78 k-points) and 8 s (bands at 93 k-points) on 4 vCPUs (Intel Xeon).", "r²SCAN single point with band energies, 3 runs (8 atoms, 98 k-points): from 3 s (bands at 293 k-points) to 5 s (bands at 320 k-points) on 16 vCPUs (AMD EPYC), summing to 12 s.", "BoltzTraP2, band interpolation and Boltzmann transport (8 atoms, 5 bands, 428 irreducible k-points): 9 s on 4 vCPUs (Intel Xeon).", "Together these used 4.7 vCPU-minutes."]}}